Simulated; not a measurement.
{"formula": "HfNb3Cr8", "space_group": "P3m1", "property": "plasma frequency and Fermi velocity", "method": {"name": "r²SCAN", "program": "The DFT code and BoltzTraP2 26.3.1", "known_error": "In our tests on 28 metals, its plasma frequencies missed the measured ones by 13% in the median and were mostly too high, most of all in the magnets Fe and FeSn, at 1.7 and 2.6 times the measured."}, "notes": ["BoltzTraP2 interpolated the bands from 161 irreducible k-points. The sums over the Fermi surface are at 300 K, without spin–orbit coupling. The plasma frequency is Drude's, unscreened. All electrons are taken to have one mean free path λ, which isn't calculated. Correlations that make electrons heavier are left out.", "These are the figures of the magnetic order that is given, and can change much with that order.", "The remaining notes are on the crystal's structure and ground state.", "r²SCAN puts the magnetic metals Cr, Fe and Co too low in energy beside many of their compounds, so one that has been made can seem unstable, most of all where that element is among its competing phases."], "caution": "The crystal's structure or ground state is in some doubt; see the notes after the results.", "structure": {"cell": {"a": 4.904, "c": 8.083}, "sites": [["Hf", "1a", 0, 0, 0], ["Nb", "1a", 0, 0, 0.3802], ["Nb", "1b", "1/3", "2/3", 0.4986], ["Nb", "1b", "1/3", "2/3", 0.8768], ["Cr", "1c", "2/3", "1/3", 0.4396], ["Cr", "1c", "2/3", "1/3", 0.9378], ["Cr", "3d", 0.4974, 0.5026, 0.1911], ["Cr", "3d", 0.836, 0.164, 0.6867]], "relaxed_in": "r²SCAN", "starting_structure": "a calculated one from the Alexandria database"}, "values": {"plasma_frequency_eV": 2.61, "rms_fermi_velocity_1e5_m_per_s": 2.48, "resistivity_times_mean_free_path_1e-16_ohm_m2": 19.9, "lowest_plasma_frequency_eV": 1.86, "highest_plasma_frequency_eV": 2.91, "resistivity_times_mean_free_path_along_best_axis_1e-16_ohm_m2": 16.7, "resistivity_times_mean_free_path_along_worst_axis_1e-16_ohm_m2": 32.4, "spin_polarisation_of_current_percent": -8}, "ground_state": {"method": "r²SCAN", "program": "dft", "energy_above_hull_meV_per_atom": 144, "magnetic_order": "ferrimagnetic"}, "notes_on_the_results": {"notes": ["The plasma frequency is 2.91 eV in the ab plane and 1.86 along c, with a root mean square of 2.61.", "The resistivity times λ is 16.7 × 10⁻¹⁶ Ω m² in the ab plane and 32.4 along c, with a harmonic mean of 19.9.", "The mean plasma frequency is 1.77 eV for the majority spin and 1.92 eV for the minority spin, which add in squares. In these sums the two spins have 0.30 and 0.30 states per eV and atom, with root-mean-square velocities of 2.38 and 2.59 × 10⁵ m/s. With one relaxation time, the current's spin polarisation is 8%, in favour of the minority spin.", "The remaining notes are on the crystal's structure and ground state.", "DFT often gives a metal weak moments that the real one lacks, so this one's may not be real."]}, "run_times": {"this_property": ["r²SCAN single point with band energies, 3 runs (12 atoms, 600 k-points, spin-polarised): from 36 s (bands at 54 k-points) to 1.9 min (bands at 320 k-points) on 16 vCPUs (AMD EPYC), summing to 3.2 min.", "BoltzTraP2, band interpolation and Boltzmann transport, 2 runs (12 atoms, 20 bands): 6 s (161 irreducible k-points) and 7 s (54 irreducible k-points) on 4 vCPUs (AMD EPYC).", "Together these used 53 vCPU-minutes."]}}